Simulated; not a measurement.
{"formula": "Ga4BiAs3", "space_group": "P-43m", "property": "Bader charges", "method": {"name": "r²SCAN+rVV10, with Bader's analysis of the density", "program": "our DFT code", "known_error": "In our tests on over 100 crystals, our DFT code's and VASP's mean charges of an element differed by 0.01 e in the median, and by about 0.3 e at most, in perchlorates, where our DFT code's match a calculation with all the electrons."}, "notes": ["A Bader charge is not an oxidation state: in a salt it's usually smaller, and in an alloy it also counts how the atoms share the space.", "Our own script averages the atoms' charges, and gives any maximum of the density on a bond between two like atoms of a non-metal or metalloid to those atoms.", "Electrons between the atoms, as in an electride, count as an atom's unless the density has a maximum there.", "The values leave out spin–orbit coupling."], "caution": "The crystal's structure or ground state is in some doubt; see the notes after the results.", "values": {"mean_charges_e": {"Ga": 0.64, "Bi": -0.35, "As": -0.73}, "mean_basin_volumes_Å3": {"Ga": 18.0, "Bi": 35.8, "As": 29.6}}, "structure": {"cell": {"a": 5.815}, "sites": [["Ga", "4e", 0.2615, 0.2615, 0.2615], ["Bi", "1a", 0, 0, 0], ["As", "3c", 0, 0.5, 0.5]], "relaxed_in": "r²SCAN+rVV10", "starting_structure": "a calculated one from the Materials Project"}, "ground_state": {"method": "r²SCAN+rVV10", "program": "our DFT code", "energy_above_hull_meV_per_atom": 57, "magnetic_order": "none"}, "notes_on_the_results": {"notes": ["The remaining notes are on the crystal's structure and ground state.", "The ground state's bands, in r²SCAN+rVV10, touch or overlap only slightly, and that functional can close a real gap."]}, "run_times": {"this_property": ["Our DFT code, r²SCAN+rVV10 single point with Bader charges (8 atoms, 500 k-points): 15 s on 4 vCPUs (AMD EPYC)."]}}